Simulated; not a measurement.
{"formula": "Ni6CuZn5", "space_group": "Immm", "property": "electric field gradients and quadrupole couplings", "method": {"name": "r²SCAN", "program": "our DFT code", "known_error": "In our tests on 74 crystals, 83 quadrupole couplings of various elements lay typically 10% from the measured ones, and within 25% four times in five, though small ones can be far off."}, "notes": ["The gradients are for atoms at rest. Vzz is the tensor's principal value of largest size. A coupling is the size of eQVzz/h, for the isotope's tabulated quadrupole moment Q (Stone, IAEA, INDC(NDS)-0833, 2021). A site's number counts its element's sites in the structure's order."], "caution": "Some of these results are doubtful; see the notes after them.", "values": {"sites": {"Ni1": {"Vzz_1e21_V_per_m2": -1.57, "asymmetry": 0.8, "isotope": "61Ni", "quadrupole_coupling_size_MHz": 6.13, "highest_NQR_line_MHz": 3.37}, "Ni2": {"Vzz_1e21_V_per_m2": 1.92, "asymmetry": 0.44, "isotope": "61Ni", "quadrupole_coupling_size_MHz": 7.53, "highest_NQR_line_MHz": 3.88}, "Cu": {"Vzz_1e21_V_per_m2": -0.78, "asymmetry": 0.42, "Vzz_axis": "along b", "isotope": "63Cu", "quadrupole_coupling_size_MHz": 4.13, "highest_NQR_line_MHz": 2.13}, "Zn1": {"Vzz_1e21_V_per_m2": -1.44, "asymmetry": 0.45, "isotope": "67Zn", "quadrupole_coupling_size_MHz": 4.24, "highest_NQR_line_MHz": 1.23}, "Zn2": {"Vzz_1e21_V_per_m2": -0.65, "asymmetry": 0.32, "isotope": "67Zn", "quadrupole_coupling_size_MHz": 1.9, "highest_NQR_line_MHz": 0.56}, "Zn3": {"Vzz_1e21_V_per_m2": -1.1, "asymmetry": 0.13, "isotope": "67Zn", "quadrupole_coupling_size_MHz": 3.24, "highest_NQR_line_MHz": 0.969}}}, "structure": {"cell": {"a": 3.811, "b": 6.298, "c": 11.434}, "sites": [["Ni", "4g", 0, 0.2521, 0], ["Ni", "8l", 0, 0.249, 0.3333], ["Cu", "2b", 0, 0.5, 0.5], ["Zn", "2c", 0.5, 0.5, 0], ["Zn", "4i", 0, 0, 0.163], ["Zn", "4j", 0.5, 0, 0.3324]], "relaxed_in": "r²SCAN", "starting_structure": "a calculated one from the Alexandria database"}, "ground_state": {"method": "r²SCAN", "program": "our DFT code", "energy_above_hull_meV_per_atom": 6, "magnetic_order": "none"}, "notes_on_the_results": {"notes": ["At Cu, a coarser mesh of k-points changes the gradient by 10%.", "By Löwdin's projections, Cu's d orbitals hold 9.77 electrons, and dxy + dx²−y² − (dxz + dyz)/2 − dz² is +0.01, with z along the axis of Vzz. These counts move charge from anions to cations, so they compare only between sites with like neighbours, and to about 0.03 electron. A positive imbalance makes Vzz more positive, but uneven p orbitals, which aren't counted, often outweigh it.", "The gradient at Ni1 and Ni2 is less sure than the known error says. In our repeats of gradients over 0.3 × 10²¹ V/m² that passed our other checks, our DFT code's and VASP's sizes differed by over a quarter at 17 of 48 sites of Ni and 12 of 44 of Ir, against 4% of all others.", "At Ni1, Ni2, Zn1, Zn2 and Zn3, a coarser mesh of k-points may change the gradient by up to a quarter, or by 0.04 × 10²¹ V/m² where it is small."]}, "run_times": {"this_property": ["Our DFT code, r²SCAN single point with electric field gradients (12 atoms, 1,536 k-points): 34 s on 16 vCPUs (AMD EPYC).", "Our DFT code, r²SCAN single point with electric field gradients (12 atoms, 648 k-points): 53 s on 4 vCPUs (AMD EPYC).", "Our DFT code, r²SCAN single point (12 atoms, 648 k-points): 1.9 min on 4 vCPUs (AMD EPYC).", "Together these used 20 vCPU-minutes."]}}